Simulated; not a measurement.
{"material": "amorphous Ge₂₀Sb₅S₄₈Te₂₇", "nominal_atomic_percent": {"Ge": 20.0, "S": 48.0, "Sb": 5.0, "Te": 27.0}, "how_its_cells_were_made": "A learned potential (a NEP) cooled 6 melts of about 100 atoms (starting temperature 1200 K) at 0.7 K/ps, under 0.3 GPa, and another, PET-MAD, annealed them. VASP, in r²SCAN+rVV10 without spin, then relaxed each glass's atoms and volume at 0 K. The melts were cooled under a load, which was chosen to bring six trial glasses near their measured densities. So fast a quench leaves more disorder than a real glass has, and the composition may really crystallise or unmix.", "cell": "Number 5 of 6. One cell's values scatter about the glass's.", "atoms_in_the_cell": {"Ge": 20, "S": 48, "Sb": 4, "Te": 27}, "structure": {"method": "A learned potential's quench, last relaxed in r²SCAN+rVV10 by our DFT code.", "cubic_cell_side_angstrom": 14.611, "positions_angstrom": {"Ge": [[1.07, 7.52, 3.98], [10.82, 11.63, 1.17], [3.95, 13.71, 14.44], [11.4, 5.83, 13.67], [12.73, 2.75, 12.82], [0.41, 4.97, 5.2], [11.76, 0.33, 7.26], [8.18, 2.11, 0.82], [2.67, 13.05, 3.15], [12.17, 11.69, 12.64], [9.07, 9.56, 2.39], [8.23, 2.13, 3.7], [11.99, 3.47, 9.1], [2.03, 1.31, 1.57], [12.71, 8.34, 12.76], [1.71, 9.74, 2.27], [14.22, 2.56, 6.7], [4.79, 2.46, 14.6], [1.28, 3.78, 13.96], [10.69, 14.56, 14.05]], "S": [[14.11, 2.82, 8.93], [12.25, 4.0, 14.59], [0.74, 5.9, 14.29], [12.76, 11.27, 0.14], [2.83, 8.89, 4.01], [9.06, 1.37, 13.51], [3.97, 2.29, 2.02], [4.51, 13.06, 1.91], [9.29, 5.26, 13.7], [0.98, 11.84, 2.38], [14.42, 8.6, 2.5], [9.76, 2.87, 2.21], [9.06, 10.51, 0.34], [1.37, 13.89, 9.76], [3.57, 12.17, 4.98], [11.21, 2.94, 11.18], [13.03, 3.97, 5.44], [1.63, 3.38, 6.18], [9.14, 7.37, 2.56], [0.17, 9.09, 12.81], [7.16, 0.77, 2.28], [0.24, 2.91, 12.15], [10.34, 12.96, 12.53], [5.33, 8.77, 12.84], [1.91, 14.59, 14.4], [10.77, 2.3, 7.63], [10.53, 13.81, 1.52], [7.16, 9.98, 3.45], [10.85, 10.67, 3.19], [6.68, 3.67, 0.12], [13.76, 0.47, 6.19], [3.38, 3.51, 13.17], [11.81, 7.74, 0.12], [5.48, 0.54, 13.72], [0.48, 2.83, 1.21], [5.43, 7.11, 1.6], [1.57, 0.35, 3.52], [12.77, 0.71, 13.77], [12.06, 13.53, 8.95], [1.41, 5.43, 3.28], [7.3, 4.12, 4.23], [11.13, 10.79, 7.57], [12.38, 6.39, 11.73], [11.43, 9.81, 11.66], [0.15, 7.06, 5.95], [14.05, 12.35, 11.67], [2.68, 9.2, 0.36], [8.5, 1.09, 5.66]], "Sb": [[5.13, 9.37, 0.67], [1.74, 7.2, 12.43], [6.85, 7.5, 3.56], [13.7, 14.52, 10.56]], "Te": [[10.14, 8.94, 6.3], [7.22, 5.38, 8.85], [14.44, 11.0, 5.66], [10.04, 13.83, 5.6], [13.37, 10.0, 7.96], [7.92, 8.54, 7.79], [8.18, 7.38, 13.23], [2.53, 1.36, 9.31], [5.65, 2.64, 7.44], [3.71, 0.64, 6.9], [7.18, 3.63, 11.04], [5.86, 9.99, 6.43], [1.93, 12.57, 6.72], [7.4, 12.77, 7.79], [6.15, 1.21, 10.21], [5.15, 12.65, 9.41], [3.96, 6.79, 7.3], [11.48, 5.83, 8.09], [4.07, 11.68, 12.85], [5.69, 6.39, 12.56], [3.26, 5.32, 9.48], [4.31, 9.3, 8.56], [6.56, 12.28, 11.79], [0.7, 6.15, 10.07], [9.54, 6.46, 9.92], [5.02, 3.87, 4.97], [8.53, 14.45, 9.71]]}}, "density": {"method": "The volume that VASP's r²SCAN+rVV10 gave after the learned potential's quench.", "known_error": "It was about 4% under the measured density in 32 chalcogenide glasses and films.", "g_per_cm3": 3.69}, "thermal_conductivity": {"method": "Calculated by the harmonic theory of Allen and Feldman, in r²SCAN+rVV10 without spin, by our plane-wave PAW DFT code. That relaxed the cell's atoms again at its volume, to 0.003 eV/Å, and found its force constants by perturbation theory, at 300 eV and Γ. They were interpolated to 4×4×4 wavevectors, with the long-ranged forces of the Born charges. A mode's diffusivity sums its couplings to the others by the heat flux, and we gave that sum's delta function a Gaussian's standard deviation of 0.49 meV, which is four spacings of the lower half of the modes. The modes have Bose–Einstein statistics, and the structure is frozen at every temperature. Anharmonicity, the long free paths of sound waves, any electrons' heat and a film's interfaces are left out.", "known_error": "It usually reads low, and it failed its check on changes. For about 35 chalcogenide glasses and films at room temperature, it gave a median of about 0.75 of the measured value, and 0.6 to 1.15 for eight in ten. Most bulk selenides read about 0.7, as did Ge₂Sb₂Te₅, the best-measured film, while one laboratory's films and two Te-rich glasses mostly read high. It followed the changes among bulk Ge–Ga–Se glasses, but among like tellurides it did worse than assuming none. Other temperatures are unchecked, and many such glasses soften or crystallise below 600 K.", "at_300_k_w_per_m_k": 0.153, "along_x_y_and_z_at_300_k_w_per_m_k": [0.152, 0.184, 0.123], "by_temperature_w_per_m_k": {"100 K": 0.131, "150 K": 0.142, "200 K": 0.148, "250 K": 0.151, "300 K": 0.153, "400 K": 0.155, "500 K": 0.156, "600 K": 0.157}}, "dielectric_response": {"method": "Perturbation theory in r²SCAN+rVV10 by our DFT code, on one shifted k-point, with the ions' part from the harmonic modes at Γ. One soft mode can dominate that part in a cell.", "known_error": "These weren't checked against measurements, and defect levels in a quenched cell's gap can inflate them. In 99 chalcogenide cells the electronic constant was a median 6% above that of a method in VASP, and the static one 9%.", "electronic_dielectric_constant": 6.9, "static_dielectric_constant": 12.2, "mean_born_charges_e": {"Ge": 2.71, "S": -1.41, "Sb": 2.58, "Te": 0.12}}, "run_times": ["r²SCAN+rVV10 relaxation, perturbation theory with a field and Allen–Feldman sums in our DFT code (99 atoms): 789 s on 16 vCPUs (AMD EPYC)."]}